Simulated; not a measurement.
{"formula": "TiNiSn", "space_group": "F-43m", "property": "the elastic constants, and the bulk, shear and Young's moduli", "method": {"name": "small strains, starting from the crystal as relaxed in r²SCAN", "program": "our DFT code", "run_in": "r²SCAN", "as_run": ["Our DFT code strained the relaxed crystal, in r²SCAN."], "in_general": "The cell is strained slightly along each independent direction, its atoms are relaxed, and the elastic constants are read from the stresses, in the ground state's own method and magnetic order. The moduli are Hill's means for a dense polycrystal at 0 K. They say how a perfect crystal gives at first, and nothing of when it yields or breaks. Our DFT code, VASP or ABINIT gives the forces and stresses, and our own scripts fit the constants to them. Outside our DFT code they also relax the atoms, and they correct VASP's stress for its cutoff."}, "notes": ["Our DFT code strained the relaxed crystal, in r²SCAN."], "structure": {"cell": {"a": 5.905}, "sites": [["Ti", "4a", 0, 0, 0], ["Ni", "4c", 0.25, 0.25, 0.25], ["Sn", "4b", 0.5, 0.5, 0.5]], "relaxed_in": "r²SCAN", "starting_structure": "a calculated one from the Materials Project"}, "values": {"bulk_modulus_in_GPa": 137, "shear_modulus_in_GPa": 77, "Young's_modulus_in_GPa": 194}, "notes_on_the_results": {"notes": ["Elastic constants in GPa (atoms relaxed under strains of about 1%): C₁₁ = 247, C₁₂ = 82.5, C₄₄ = 73.0.", "A polycrystal, by Hill's mean: bulk modulus 137 GPa, shear modulus 76.5 GPa, Young's modulus 194 GPa, Poisson's ratio 0.26."]}, "run_times": {"this_calculation": ["Our DFT code, r²SCAN relaxation in a fixed cell for the elastic constants, 2 runs (3 atoms, 1,024 k-points, 5 steps): 36 to 38 s each on 4 vCPUs (AMD EPYC)."]}}